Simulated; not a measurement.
{"material": "amorphous Hf₅₉Al₂₄Ta₁₇ oxide", "nominal_atomic_percent": {"Al": 8.09, "Hf": 19.9, "O": 66.27, "Ta": 5.73}, "how_its_cells_were_made": "The learned potential PET-MAD-S 1.6 cooled 6 melts of about 101 atoms (starting temperature 4000 to 4400 K) at 87 to 97 K/ps, with its pressure corrected to DFT's, to 45% of their starting temperature, and then to 300 K in a few ps. VASP, in r²SCAN+rVV10 without spin, then relaxed each glass's atoms and volume at 0 K. Springs kept the hot anions from pairing. So fast a quench leaves more disorder than a real glass has, and the composition may really crystallise or unmix.", "cell": "Number 1 of 6. One cell's values scatter about the glass's.", "atoms_in_the_cell": {"Al": 8, "Hf": 20, "O": 67, "Ta": 6}, "structure": {"method": "A learned potential's quench, last relaxed in r²SCAN+rVV10 by our DFT code.", "cubic_cell_side_angstrom": 10.564, "positions_angstrom": {"Al": [[6.61, 10.44, 0.85], [9.59, 2.39, 7.61], [8.54, 4.65, 1.8], [6.28, 5.38, 3.92], [5.98, 0.58, 4.06], [5.5, 5.85, 0.86], [0.18, 7.6, 8.19], [0.07, 4.06, 3.56]], "Hf": [[4.5, 1.39, 9.64], [1.76, 10.14, 9.9], [4.04, 2.99, 5.25], [8.73, 9.4, 6.01], [8.38, 6.41, 8.89], [2.74, 0.89, 2.52], [1.45, 8.76, 4.11], [3.18, 5.94, 3.75], [6.68, 1.15, 7.11], [1.21, 1.2, 5.45], [0.49, 7.06, 1.18], [5.61, 2.86, 2.07], [5.42, 8.46, 8.7], [8.83, 9.57, 9.49], [9.19, 6.68, 4.21], [1.9, 2.76, 8.3], [9.73, 1.87, 0.63], [8.66, 2.03, 4.47], [4.51, 5.05, 8.23], [3.76, 8.52, 1.14]], "O": [[10.34, 8.08, 5.24], [4.21, 6.6, 1.82], [5.62, 0.04, 8.59], [3.41, 8.81, 9.09], [6.88, 10.37, 2.58], [8.93, 2.73, 9.24], [5.51, 9.14, 0.32], [4.83, 4.23, 3.63], [9.5, 6.18, 2.27], [3.34, 0.13, 0.56], [2.66, 2.3, 6.52], [0.42, 1.34, 7.5], [10.25, 3.69, 1.66], [9.26, 0.97, 2.52], [9.24, 8.36, 7.71], [1.17, 1.71, 1.51], [3.17, 9.36, 2.79], [1.72, 7.03, 2.94], [6.76, 5.38, 2.18], [2.45, 4.81, 7.94], [0.23, 3.7, 7.23], [5.26, 1.48, 5.7], [0.04, 2.66, 4.62], [2.71, 0.91, 8.79], [6.21, 2.47, 8.65], [5.09, 6.6, 4.33], [2.58, 4.88, 5.35], [5.7, 1.41, 0.66], [5.33, 9.48, 4.36], [3.79, 3.22, 9.15], [8.3, 0.08, 7.76], [4.96, 4.24, 6.57], [1.1, 9.12, 8.3], [10.06, 7.56, 9.93], [10.45, 8.68, 2.56], [2.57, 2.11, 4.13], [9.81, 0.32, 5.24], [4.41, 9.4, 6.81], [1.56, 7.03, 7.2], [5.12, 6.57, 9.83], [4.68, 1.33, 3.06], [0.84, 2.94, 10.02], [8.38, 5.24, 10.53], [8.79, 4.02, 3.55], [3.04, 7.71, 5.15], [0.08, 5.39, 4.89], [1.74, 4.42, 2.92], [7.96, 0.57, 10.46], [10.02, 5.97, 7.78], [1.84, 8.43, 0.52], [6.77, 8.4, 6.61], [5.65, 4.17, 0.25], [1.91, 9.82, 5.96], [8.18, 8.55, 4.08], [4.43, 7.03, 7.37], [10.43, 0.08, 10.31], [8.31, 8.94, 0.98], [8.24, 2.49, 6.48], [6.84, 2.28, 3.6], [1.51, 5.48, 0.46], [7.83, 3.06, 1.07], [6.95, 5.04, 8.46], [7.56, 5.97, 4.94], [3.48, 2.97, 1.38], [7.38, 0.33, 5.24], [7.34, 8.07, 9.3], [1.24, 0.1, 3.66]], "Ta": [[5.24, 8.13, 5.52], [1.07, 5.23, 6.59], [1.72, 3.67, 1.1], [7.27, 3.62, 9.77], [8.76, 9.66, 2.6], [2.72, 8.6, 7.18]]}}, "density": {"method": "The volume that VASP's r²SCAN+rVV10 gave after the learned potential's quench.", "known_error": "It was 4% from the measured density (root mean square) in 45 oxide glasses and dense films.", "g_per_cm3": 8.37}, "thermal_conductivity": {"method": "Calculated by the harmonic theory of Allen and Feldman, in r²SCAN+rVV10 without spin, by our plane-wave PAW DFT code. That relaxed the cell's atoms again at its volume, to 0.003 eV/Å, and found its force constants by perturbation theory, at 500 eV and Γ. They were interpolated to 4×4×4 wavevectors, with the long-ranged forces of the Born charges. A mode's diffusivity sums its couplings to the others by the heat flux, and we gave that sum's delta function a Gaussian's standard deviation of 1.2 meV, which is four spacings of the lower half of the modes. The modes have Bose–Einstein statistics, and the structure is frozen at every temperature. Anharmonicity, the long free paths of sound waves, any electrons' heat and a film's interfaces are left out.", "known_error": "It usually reads low, and it failed its check on films. For about 55 bulk oxide glasses at room temperature, it gave a median 0.8 of the measured value, and 0.65 to 1.1 for eight in ten. About a quarter of those were measured as diffusivities, which we multiplied by our own heat capacities. For 19 oxide and nitride films the median was 0.8 too, but that range was 0.5 to 1.6, and it predicted the changes between one laboratory's films no better than assuming none. In–Zn and In–Ga–Zn oxides read 0.45 to 0.75, and no oxide of Hf or Zr could be checked. Other temperatures are nearly unchecked, and the cold values can be much lower still, as Si₃N₄'s was at 100 K.", "cautions": ["Some of these results are doubtful; see the notes after them."], "at_300_k_w_per_m_k": 0.855, "along_x_y_and_z_at_300_k_w_per_m_k": [0.909, 0.817, 0.839], "by_temperature_w_per_m_k": {"100 K": 0.385, "150 K": 0.55, "200 K": 0.682, "250 K": 0.781, "300 K": 0.855, "400 K": 0.95, "500 K": 1.0, "600 K": 1.04}, "notes_on_the_results": {"cautions": ["In this cell, the Bragg reflections are near or over our limit for a glass, so there may be some crystalline order."]}}, "dielectric_response": {"method": "Perturbation theory in r²SCAN+rVV10 by our DFT code, on a shifted 2×2×2 mesh, with the ions' part from the harmonic modes at Γ. One soft mode can dominate that part in a cell.", "known_error": "These weren't themselves checked against measurements. In 356 oxide cells both constants were a median 2% above those of a method in VASP, whose static constant erred by about 25% against measured oxides. That one was 1.6 to 1.8 times too high for five of nine films with much La or Zr, and only 0.4 to 0.6 of the four highest measured constants, those of Nb₂O₅, SrTa₂O₆, LaLuO₃ and a bismuth borate.", "electronic_dielectric_constant": 4.24, "static_dielectric_constant": 21.9, "mean_born_charges_e": {"Al": 3.1, "Hf": 5.06, "O": -2.39, "Ta": 5.7}}, "run_times": ["r²SCAN+rVV10 relaxation, perturbation theory with a field and Allen–Feldman sums in our DFT code (101 atoms): 836 s on 16 vCPUs (AMD EPYC)."]}